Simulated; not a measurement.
{"formula": "Pd15PtSn4", "space_group": "P4/mmm", "property": "Bader charges", "method": {"name": "r²SCAN, with Bader's analysis of the density", "program": "our DFT code", "known_error": "In our tests on over 100 crystals, our DFT code's and VASP's mean charges of an element differed by 0.01 e in the median, and by about 0.3 e at most, in perchlorates, where our DFT code's match a calculation with all the electrons."}, "notes": ["Sites are numbered by element in the order of the structure's list, and are given only where an element's atoms differ by 0.05 e or more.", "A Bader charge is not an oxidation state: in a salt it's usually smaller, and in an alloy it also counts how the atoms share the space.", "Our own script averages the atoms' charges, and gives any maximum of the density on a bond between two like atoms of a non-metal or metalloid to those atoms.", "Electrons between the atoms, as in an electride, count as an atom's unless the density has a maximum there.", "The values leave out spin–orbit coupling."], "structure": {"cell": {"a": 4.001, "c": 19.74}, "sites": [["Pd", "1a", 0, 0, 0], ["Pd", "2e", 0, 0.5, 0.5], ["Pd", "2g", 0, 0, 0.197], ["Pd", "2g", 0, 0, 0.3986], ["Pd", "4i", 0, 0.5, 0.0981], ["Pd", "4i", 0, 0.5, 0.2973], ["Pt", "1c", 0.5, 0.5, 0], ["Sn", "2h", 0.5, 0.5, 0.1957], ["Sn", "2h", 0.5, 0.5, 0.3987]], "relaxed_in": "r²SCAN", "starting_structure": "a calculated one from the Alexandria database"}, "values": {"mean_charges_e": {"Pd": -0.22, "Pt": -0.26, "Sn": 0.88}, "charges_of_unlike_sites_e": {"Pd1": 0.02, "Pd2": -0.29, "Pd3": -0.26, "Pd4": -0.29, "Pd5": -0.12, "Pd6": -0.29}, "mean_basin_volumes_Å3": {"Pd": 15.8, "Pt": 17.5, "Sn": 15.4}}, "ground_state": {"method": "r²SCAN", "program": "our DFT code", "energy_above_hull_meV_per_atom": 14, "magnetic_order": "none"}, "run_times": {"this_property": ["Our DFT code, r²SCAN single point with Bader charges (20 atoms, 676 k-points): 39 s on 16 vCPUs (Intel Xeon)."]}}